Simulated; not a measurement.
{"formula": "SmNbO4", "space_group": "C2/c", "property": "relaxed structure and ground state", "method": {"name": "r²SCAN+rVV10", "program": "our DFT code", "in_general": "The crystal is relaxed with density functional theory in our DFT code, a plane-wave PAW code, using r²SCAN+rVV10, with spin. That is r²SCAN, a meta-GGA functional, with the nonlocal rVV10 term for dispersion forces. DFT starts from a learned potential's guess (PET-MAD or PET-OMat) where that lies near the starting structure, and from the starting structure too where the guess goes far. A few collinear magnetic orders are tried wherever a moment survives, and the relaxation keeps the starting symmetry unless such an order lowers it. All this is at 0 K, for perfectly ordered crystals, without zero-point energy, spin–orbit coupling or a Hubbard U.", "caveats": ["Holding 4f in the core leaves false steps in formation energy. Beyond La's own error against measurement, our sesquioxides in plain r²SCAN are bound too weakly by 0.4 eV for each Pr, 0.25 for Nd and 0.1 for Sm, and too strongly by up to 0.1 for Tb to Er and 0.2 for Tm.", "The steps are smaller in alloys. The energy above competing phases mostly cancels these steps. A frozen 4f shell overstates the lanthanides' contraction. In our r²SCAN tests against measured cells, insulators' volumes were typically 2% too large with Pr or Nd and 1 to 2% too small with Dy to Tm, against 0.5% too large with Y, La or Lu.", "Our PAW files hold the 4f electrons of Sm in the core, as those of a trivalent ion, so its 4f moments and levels are left out unless a method treats that shell by name."]}, "notes": ["Sm is calculated as trivalent, with its 4f electrons held in the core, so their moment and levels are left out. Its PAW file is pslibrary's, regenerated by Quantum ESPRESSO 7.5's atomic code with an added f projector that was set by agreement with VASP.", "Holding 4f in the core leaves false steps in formation energy. Beyond La's own error against measurement, our sesquioxides in plain r²SCAN are bound too weakly by 0.4 eV for each Pr, 0.25 for Nd and 0.1 for Sm, and too strongly by up to 0.1 for Tb to Er and 0.2 for Tm. Gd's and Lu's, with 4f in the valence, are 0.15 and 0.2 too weak on that scale. The steps are smaller in alloys. The energy above competing phases mostly cancels these steps. A frozen 4f shell overstates the lanthanides' contraction. In our r²SCAN tests against measured cells, insulators' volumes were typically 2% too large with Pr or Nd and 1 to 2% too small with Dy to Tm, against 0.5% too large with Y, La or Lu."], "values": {"volume_Å3_per_atom": 12.79, "density_g_per_cm3": 6.65, "band_gap_eV": 4.14, "least_direct_gap_eV": 4.29, "magnetic_order_without_4f_moments": "none"}, "structure": {"cell": {"a": 7.163, "b": 11.142, "c": 5.13, "beta": 131.42}, "sites": [["Sm", "4e", 0, 0.1288, 0.25], ["Nb", "4e", 0, 0.6064, 0.25], ["O", "8f", 0.1556, 0.291, 0.6613], ["O", "8f", 0.2428, 0.4677, 0.1958]], "relaxed_in": "r²SCAN+rVV10", "starting_structure": "a calculated one from the Materials Project", "before_relaxation": {"space_group": "C2/c", "cell": {"a": 7.21, "b": 11.226, "c": 5.167, "beta": 131.41}, "sites": [["Sm", "4e", 0, 0.1289, 0.25], ["Nb", "4e", 0, 0.606, 0.25], ["O", "8f", 0.1562, 0.2908, 0.6606], ["O", "8f", 0.2443, 0.4679, 0.1991]]}}, "notes_on_the_results": {"notes": ["Relaxed SmNbO₄: space group C2/c, 12 atoms in the primitive cell, 12.79 Å³ per atom, 6.65 g/cm³", "Neighbours: Sm has 8 O at 2.37 to 2.45 Å. Nb has 6 O (2 at 1.85, 2 at 1.92 and 2 at 2.48 Å) [2 more O at 3.09 Å]. O1 has 1 Nb at 1.85 Å and 2 Sm at 2.37 and 2.42 Å. O2 has 2 Nb at 1.92 and 2.48 Å and 2 Sm at 2.39 and 2.45 Å. The shortest Nb–Nb distance is 3.49 Å, Sm–Nb 3.59 Å and Sm–Sm 3.81 Å.", "Formation energy: −3.490 eV per atom, from rhombohedral Sm (space group R-3m), bcc Nb (space group Im-3m) and O₂ molecules.", "Magnetism: no moments survive from a start with parallel spins. Sm's 4f moment is left out, since its 4f electrons are held in the core.", "Band gap (r²SCAN+rVV10): 4.14 eV, indirect, from Γ to the zone-boundary point k = (0, 1, 0). The least direct gap is 4.29 eV, at the zone-boundary point k = (0, 1, 0). Here k is in the reciprocal axes of the conventional cell."]}, "run_times": {"this_calculation": ["The learned potential PET-OMat, first guess at the structure, which DFT may not use (12 atoms): 9 s on 4 vCPUs (AMD EPYC).", "Our DFT code, r²SCAN+rVV10 single point (12 atoms, 60 k-points, spin-polarised): 7 s on 4 vCPUs (AMD EPYC).", "Our DFT code, r²SCAN+rVV10 single point (12 atoms, 256 k-points): 7 s on 16 vCPUs (AMD EPYC).", "Our DFT code, r²SCAN+rVV10 relaxation (12 atoms, 60 k-points, 8 steps): 11 s on 16 vCPUs (AMD EPYC).", "Our DFT code, r²SCAN+rVV10 single point with band energies (12 atoms, 60 k-points, bands at 110 k-points): 6 s on 16 vCPUs (Intel Xeon).", "Our DFT code, r²SCAN+rVV10 single point with band energies (12 atoms, 60 k-points, bands at 10 k-points): 5 s on 4 vCPUs (AMD EPYC).", "Together these used 7.8 vCPU-minutes."]}}